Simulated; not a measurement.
{"material": "amorphous AlNbO₄ on monolayer WSe₂", "family": "amorphous insulators on monolayer channels", "design": {"channel": "WSe2", "host": "Nb", "guest": "Al", "share": 0.5, "nitrogen": 0}, "what": "one cell of amorphous AlNbO₄", "formula": "Al18Nb18O72", "method": "Quenched from the melt with the learned potential PET-MAD, which also gave the vibrations, and relaxed with its cell in r²SCAN (our DFT code). The gap with vibrations is from one snapshot, so its difference from the gap at rest is noisy. A gap is at Γ. It passes over one filled level for every 20 anions, and up to as many empty ones that are spread over fewer than ten atoms. Our DFT code is version 0.2.0, and VASP is version 6.6.1, in our patched build r10. PET-MAD gives forces in two ways, as the gradient of its energy and by a quicker direct prediction, which needn't agree with it. This cell was quenched with the gradient, and the glasses in the method's own check against measurements with the direct forces. The optical permittivity is from r²SCAN in VASP.", "check_against_measurements": {"summary": "This method failed its check, against 20 barriers for holes by photoemission on MoS₂ and WS₂ of one or more layers. A change of insulator was 1.31 eV off (root mean square), where 0.5 was allowed and predicting no change gives 1.28. The values were 1.0 eV off, and the worst, one each of TiO₂ and ZnO, 2.5 eV. Three changes of channel on silica were 0.95 eV off, against 0.57. Six conduction edges by internal photoemission were from 0.4 eV too low to 1.4 eV too high. These figures are from before hydrogen was tethered to the anions in the melt. The channel's gap, which the barrier for electrons subtracts, is unchecked, as are the density, the permittivity and the bonds.", "properties": {}}, "caveats": ["By our own rule, a cell is partly crystallised if its cations' strongest Bragg peak is over half a perfect crystal's. Glassy ones have 0.15 to 0.4 of it, and some lie between.", "The hybrid's gaps of these glasses can miss those of real films by about 2 eV either way. Silica's is 9.9 eV against a measured 8.9 (Afanas'ev and Stesmans, 2000)."], "quench_ps": 13.8, "partly_crystallised": false, "density_g_cm3": 3.506, "optical_permittivity_zz": 3.486, "gap_ev": {"r2scan": 3.901, "hse06": 4.991, "dielectric_dependent_pbe0": 6.109, "dielectric_dependent_pbe0_with_vibrations": 5.861}, "cations": {"Al": {"anions_around": 4.389, "median_bond_angstrom": 1.786}, "Nb": {"anions_around": 5.167, "median_bond_angstrom": 1.923}}, "largest_force_left_ev_angstrom": 0.046, "structure_from_learned_potential": {"lattice_angstrom": [[11.67, 0.0, 0.0], [0.0, 11.67, 0.0], [0.0, 0.0, 11.67]], "sites_fractional": [["O", 0.9532, 0.7747, 0.7224], ["Al", 0.3231, 0.1918, 0.1341], ["O", 0.5939, 0.5596, 0.8399], ["O", 0.6884, 0.1855, 0.643], ["Nb", 0.7055, 0.5846, 0.7264], ["Al", 0.3449, 0.3913, 0.0003], ["O", 0.3341, 0.4039, 0.8409], ["O", 0.2075, 0.8363, 0.7121], ["Al", 0.6225, 0.9632, 0.8578], ["O", 0.8041, 0.663, 0.8435], ["O", 0.5905, 0.4098, 0.2362], ["O", 0.3106, 0.7529, 0.9606], ["Nb", 0.3928, 0.8795, 0.024], ["O", 0.7132, 0.8732, 0.7748], ["O", 0.5303, 0.9712, 0.7116], ["O", 0.1544, 0.3406, 0.3611], ["Al", 0.4015, 0.0699, 0.4662], ["Al", 0.8552, 0.7018, 0.2936], ["O", 0.6767, 0.2388, 0.0762], ["O", 0.5515, 0.6038, 0.0978], ["O", 0.7198, 0.6304, 0.2738], ["O", 0.0544, 0.2183, 0.5012], ["O", 0.3387, 0.7245, 0.4715], ["O", 0.0745, 0.5874, 0.5772], ["O", 0.1867, 0.1574, 0.189], ["Al", 0.553, 0.0719, 0.2546], ["Nb", 0.1841, 0.6449, 0.9612], ["O", 0.6795, 0.7028, 0.6235], ["O", 0.9377, 0.9335, 0.8679], ["O", 0.4092, 0.8478, 0.1762], ["O", 0.558, 0.5477, 0.4302], ["O", 0.964, 0.0842, 0.6838], ["O", 0.1215, 0.7256, 0.0835], ["Nb", 0.0953, 0.8712, 0.3814], ["Nb", 0.3676, 0.3792, 0.693], ["Nb", 0.5817, 0.5695, 0.2531], ["O", 0.6661, 0.1309, 0.3402], ["O", 0.3143, 0.3515, 0.1568], ["O", 0.9246, 0.4148, 0.4361], ["O", 0.8346, 0.1362, 0.4635], ["Nb", 0.9841, 0.0772, 0.842], ["O", 0.1538, 0.6404, 0.8003], ["Al", 0.6824, 0.1111, 0.5067], ["O", 0.8087, 0.8341, 0.2361], ["O", 0.5081, 0.297, 0.688], ["O", 0.4539, 0.9978, 0.3412], ["O", 0.4526, 0.6771, 0.2993], ["O", 0.537, 0.8305, 0.4663], ["Nb", 0.0407, 0.099, 0.1724], ["Al", 0.2353, 0.4277, 0.2653], ["O", 0.6926, 0.3221, 0.8422], ["Nb", 0.091, 0.7262, 0.6732], ["Nb", 0.7151, 0.1913, 0.9304], ["Al", 0.2025, 0.2568, 0.4819], ["O", 0.4605, 0.7714, 0.679], ["O", 0.2465, 0.3226, 0.6103], ["Nb", 0.4092, 0.578, 0.4638], ["Nb", 0.7662, 0.929, 0.1175], ["O", 0.4739, 0.1836, 0.1807], ["Al", 0.6585, 0.3213, 0.6957], ["O", 0.3348, 0.0374, 0.0443], ["O", 0.7297, 0.0156, 0.9652], ["Nb", 0.359, 0.8864, 0.6951], ["Nb", 0.2999, 0.1078, 0.8793], ["O", 0.3433, 0.95, 0.8529], ["O", 0.3191, 0.2366, 0.9834], ["O", 0.7049, 0.9627, 0.5457], ["Nb", 0.6136, 0.8532, 0.6089], ["Al", 0.8171, 0.1383, 0.3116], ["O", 0.3927, 0.519, 0.6183], ["O", 0.9477, 0.2175, 0.277], ["Al", 0.0636, 0.6488, 0.1976], ["O", 0.5253, 0.1167, 0.5348], ["O", 0.8727, 0.186, 0.887], ["O", 0.8623, 0.5349, 0.6691], ["Nb", 0.4085, 0.8252, 0.3539], ["Al", 0.5959, 0.5153, 0.9839], ["O", 0.5883, 0.1183, 0.8455], ["Al", 0.8414, 0.8161, 0.8344], ["Al", 0.5298, 0.1339, 0.6919], ["Al", 0.0099, 0.3064, 0.3835], ["O", 0.018, 0.9931, 0.4474], ["O", 0.7488, 0.5102, 0.012], ["O", 0.0275, 0.0926, 0.0186], ["O", 0.3025, 0.1674, 0.431], ["Al", 0.9648, 0.1019, 0.5355], ["O", 0.2513, 0.8787, 0.3435], ["O", 0.8647, 0.6603, 0.4419], ["Nb", 0.9279, 0.5459, 0.5272], ["O", 0.1052, 0.7976, 0.5212], ["O", 0.0181, 0.7444, 0.3085], ["O", 0.3469, 0.9606, 0.5565], ["O", 0.6236, 0.9689, 0.1693], ["Al", 0.5535, 0.309, 0.1341], ["O", 0.8196, 0.7981, 0.0045], ["O", 0.3765, 0.1465, 0.7476], ["O", 0.1385, 0.531, 0.2304], ["O", 0.0608, 0.9558, 0.2247], ["O", 0.9132, 0.6275, 0.168], ["O", 0.8472, 0.0564, 0.1841], ["O", 0.5017, 0.3939, 0.0154], ["Nb", 0.8591, 0.6243, 0.0069], ["O", 0.6695, 0.4557, 0.6393], ["O", 0.3339, 0.4791, 0.3704], ["O", 0.5348, 0.8848, 0.9562], ["O", 0.0005, 0.5821, 0.9606], ["O", 0.1504, 0.1079, 0.8317], ["O", 0.26, 0.5189, 0.0096]]}, "structure_after_r2scan": {"lattice_angstrom": [[11.853, 0.248, 0.083], [0.248, 11.962, -0.039], [0.083, -0.039, 11.064]], "sites_fractional": [["O", 0.9615, 0.7647, 0.7403], ["Al", 0.3219, 0.1913, 0.1471], ["O", 0.5884, 0.5557, 0.8321], ["O", 0.686, 0.1862, 0.645], ["Nb", 0.7058, 0.5834, 0.7207], ["Al", 0.3428, 0.3853, 0.0094], ["O", 0.3205, 0.3968, 0.8474], ["O", 0.2206, 0.8234, 0.7172], ["Al", 0.6292, 0.9712, 0.8561], ["O", 0.7884, 0.6672, 0.8464], ["O", 0.5775, 0.4129, 0.2444], ["O", 0.3249, 0.7648, 0.9654], ["Nb", 0.4074, 0.8877, 0.0251], ["O", 0.7248, 0.8781, 0.771], ["O", 0.5415, 0.9768, 0.7088], ["O", 0.1505, 0.3419, 0.3647], ["Al", 0.4058, 0.0764, 0.4675], ["Al", 0.8198, 0.6984, 0.293], ["O", 0.6816, 0.2358, 0.0899], ["O", 0.5215, 0.5947, 0.097], ["O", 0.6908, 0.6376, 0.2717], ["O", 0.0516, 0.2164, 0.4997], ["O", 0.3442, 0.7438, 0.5083], ["O", 0.0833, 0.6009, 0.5665], ["O", 0.1894, 0.1468, 0.2017], ["Al", 0.5589, 0.0744, 0.2527], ["Nb", 0.2196, 0.6508, 0.9552], ["O", 0.6878, 0.7033, 0.6166], ["O", 0.9403, 0.9353, 0.8758], ["O", 0.4299, 0.851, 0.1824], ["O", 0.5326, 0.5448, 0.443], ["O", 0.9752, 0.066, 0.6728], ["O", 0.1031, 0.6993, 0.0536], ["Nb", 0.1017, 0.871, 0.3626], ["Nb", 0.3594, 0.374, 0.6933], ["Nb", 0.5587, 0.5691, 0.2577], ["O", 0.67, 0.1362, 0.3348], ["O", 0.3087, 0.3472, 0.1679], ["O", 0.9293, 0.421, 0.4352], ["O", 0.8352, 0.1352, 0.463], ["Nb", 0.989, 0.0709, 0.8403], ["O", 0.1659, 0.6335, 0.7996], ["Al", 0.685, 0.1117, 0.5034], ["O", 0.8065, 0.838, 0.2536], ["O", 0.5082, 0.3058, 0.6858], ["O", 0.4585, 0.003, 0.3379], ["O", 0.4343, 0.6827, 0.3111], ["O", 0.5464, 0.8303, 0.4635], ["Nb", 0.0495, 0.0867, 0.1811], ["Al", 0.2217, 0.4321, 0.2678], ["O", 0.6888, 0.32, 0.8473], ["Nb", 0.0969, 0.7326, 0.6692], ["Nb", 0.7181, 0.1894, 0.9331], ["Al", 0.1958, 0.2531, 0.4841], ["O", 0.4848, 0.7759, 0.6957], ["O", 0.2375, 0.3216, 0.6148], ["Nb", 0.387, 0.5898, 0.4746], ["Nb", 0.7759, 0.9274, 0.1206], ["O", 0.4746, 0.1859, 0.1845], ["Al", 0.6563, 0.3242, 0.6928], ["O", 0.3441, 0.0389, 0.0479], ["O", 0.7348, 0.0191, 0.9636], ["Nb", 0.366, 0.8737, 0.6878], ["Nb", 0.3007, 0.1079, 0.8776], ["O", 0.352, 0.9528, 0.8435], ["O", 0.3135, 0.2329, 0.988], ["O", 0.7078, 0.9631, 0.5321], ["Nb", 0.6289, 0.8583, 0.6119], ["Al", 0.8197, 0.1434, 0.3041], ["O", 0.3696, 0.518, 0.629], ["O", 0.9457, 0.2199, 0.2704], ["Al", 0.0502, 0.637, 0.1858], ["O", 0.5278, 0.1225, 0.5312], ["O", 0.8719, 0.1779, 0.8784], ["O", 0.8688, 0.5427, 0.6682], ["Nb", 0.4145, 0.8364, 0.3666], ["Al", 0.58, 0.5058, 0.9814], ["O", 0.5882, 0.123, 0.8521], ["Al", 0.8461, 0.8157, 0.8435], ["Al", 0.5329, 0.1414, 0.6943], ["Al", 0.0082, 0.3074, 0.378], ["O", 0.0221, 0.0123, 0.3985], ["O", 0.7245, 0.5049, 0.0225], ["O", 0.0335, 0.1043, 0.0212], ["O", 0.3028, 0.1695, 0.4321], ["Al", 0.9701, 0.0982, 0.5197], ["O", 0.2563, 0.8818, 0.3471], ["O", 0.8669, 0.6631, 0.4367], ["Nb", 0.9392, 0.5524, 0.5229], ["O", 0.0861, 0.8266, 0.529], ["O", 0.0568, 0.7358, 0.3037], ["O", 0.3591, 0.9593, 0.5476], ["O", 0.6313, 0.9704, 0.1676], ["Al", 0.5536, 0.3063, 0.1419], ["O", 0.82, 0.8008, 0.0089], ["O", 0.3802, 0.1563, 0.7453], ["O", 0.1131, 0.5119, 0.2132], ["O", 0.0815, 0.9358, 0.1915], ["O", 0.9002, 0.6336, 0.1741], ["O", 0.8601, 0.0478, 0.1855], ["O", 0.4977, 0.3836, 0.0155], ["Nb", 0.8376, 0.607, 0.0078], ["O", 0.6857, 0.4514, 0.6326], ["O", 0.3058, 0.5064, 0.3704], ["O", 0.5462, 0.8889, 0.9535], ["O", 0.9557, 0.5335, 0.9565], ["O", 0.1556, 0.0998, 0.8259], ["O", 0.2869, 0.5271, 0.0221]]}, "run_times": ["r²SCAN and HSE06 on the channel in our DFT code, 2 runs (3 to 12 atoms): 24 to 45 s each on 16 vCPUs (AMD EPYC, Intel Xeon).", "melt and quench of the film with PET-MAD, 16 runs (138 atoms): 1,612 to 2,773 s each on 4 vCPUs (AMD EPYC).", "relaxation of the sheet on the film with PET-MAD and D3, 16 runs (174 atoms): 408 to 718 s each on 4 vCPUs (AMD EPYC).", "r²SCAN+rVV10 relaxation of the stack in our DFT code, 16 runs (174 atoms): 78 to 182 s each on 16 vCPUs (AMD EPYC).", "melt, quench and vibrations of the glass with PET-MAD, on its energy's gradient, 6 runs (108 atoms): 4,153 to 4,322 s each on 4 vCPUs (AMD EPYC).", "r²SCAN relaxation of the glass in our DFT code, 6 runs (108 atoms): 162 to 330 s each on 16 vCPUs (AMD EPYC, Intel Xeon).", "levels of the glass in our DFT code, once with HSE06 and twice with dielectric-dependent PBE0, 6 runs (108 atoms): 221 to 320 s each on 16 vCPUs (AMD EPYC, Intel Xeon)."]}